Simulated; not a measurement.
{"formula": "KLi2AcAs2", "space_group": "P-3m1", "property": "refractive index and optical absorption", "method": {"name": "r²SCAN+rVV10 by independent particles, moved to HSE06's gap, without excitons, local fields, phonons or spin–orbit coupling", "program": "dft", "known_error": "In our tests on 54 crystals with direct gaps over 1.2 eV, it missed the refractive index measured below the gap by 3% on average, while Abbe numbers were about a quarter too high, and absorption near the edge was often only half the measured."}, "notes": ["The onsets share the error of HSE06's gap. In our tests on 150 semiconductors to which it gave 1 to 4 eV, HSE06 missed the measured gap by 0.3 eV on average, and was up to about 1 eV too narrow in ionic ones.", "The remaining notes are on the crystal's structure and ground state.", "The gap in r²SCAN+rVV10 is typically 20 to 30% too narrow, by our tests."], "caution": "Some of these results are doubtful; see the notes after them.", "structure": {"cell": {"a": 4.513, "c": 8.67}, "sites": [["K", "1a", 0, 0, 0], ["Li", "2d", "1/3", "2/3", 0.2358], ["Ac", "1b", 0, 0, 0.5], ["As", "2d", "1/3", "2/3", 0.7208]], "relaxed_in": "r²SCAN+rVV10", "starting_structure": "a calculated one from the Alexandria database"}, "values": {"refractive_index_at_long_wavelengths": 2.81, "electronic_permittivity": 7.91, "refractive_index_at_589_nm": 3.96, "refractive_index_at_589_nm_by_polarisation": {"across c": 3.87, "along c": 4.14}, "birefringence_at_long_wavelengths": 0.028, "birefringence_at_589_nm": 0.275, "abbe_number": null, "onset_of_direct_absorption_at_1_per_μm_eV": 1.96, "onset_above_band_gap_eV": 0.39, "onset_of_direct_absorption_at_10_per_μm_eV": 2.17, "direct_absorption_at_589_nm_per_μm": 5.5, "efficiency_of_an_ideal_solar_cell_0.5_μm_thick_by_direct_absorption_percent": 18.1}, "ground_state": {"method": "r²SCAN+rVV10", "program": "dft", "energy_above_hull_meV_per_atom": 0, "magnetic_order": "none"}, "notes_on_the_results": {"notes": ["Every transition is moved up by 0.22 eV, which makes the least direct gap 1.93 eV, as in HSE06. The band gap in HSE06 is 1.57 eV, and without phonons nothing is absorbed between the two.", "The transition across r²SCAN+rVV10's least direct gap, at Γ, is weak: its Kane energy 2|p|²/m is 0.67 eV, as a mean over polarisations (1.0 across c and 0.00 along c). That is summed over the 2 transitions within about 0.03 eV of the lowest. The first transition at that point whose mean Kane energy is 1 eV or more lies 0.22 eV higher.", "The polarisations' onsets lie close together: their spread, from where one reaches 1 per μm to where all do, is 0.02 eV.", "Up to 9 eV, the mean ε₂, smoothed by 0.1 eV, has peaks of 11 at 2.4 eV and 12 at 4.4 eV.", "Light of 589 nm lies above the direct gap, so the index there is the real part of a complex one, which we haven't tested and which can change fast with the wavelength. The mean index doesn't rise from 656 nm to 486, where it is 3.49 and 3.03, so it has no Abbe number.", "Sunlight (AM1.5G) offers 26.4 mA/cm² above the band gap of 1.57 eV, of which a film 500 nm thick on a mirror, with no reflection at its front, absorbs 15.6 by direct transitions. With only the radiative loss of a perfect absorber with that gap, a film's efficiency would be 18.1%. With so indirect a gap a real film also absorbs with a phonon's help, as silicon does, and could be far more efficient.", "Spin–orbit coupling, which is left out, narrows the least direct gap by 0.12 eV, and may move the onsets by as much."]}, "run_times": {"this_property": ["HSE06 single point with band energies (6 atoms, 108 k-points, bands at 4 k-points): 19 s on 16 vCPUs (Intel Xeon).", "r²SCAN+rVV10 single point with independent-particle optics, 2 runs (6 atoms, 144 k-points): 24 s (1 k-point for the optics, 24 empty bands) and 5.1 min (41 empty bands, k·p interpolation between the k-points) on 4 vCPUs (Intel Xeon).", "Together these used 27 vCPU-minutes."]}}